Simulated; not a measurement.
{"formula": "LiTa3O8", "space_group": "C2/c", "property": "Raman spectrum", "method": {"name": "harmonic modes at Γ, from force constants, Born charges and Raman tensors by perturbation theory in r²SCAN, with Placzek's formula for a powder's areas at 532 nm and 300 K, off resonance", "program": "The DFT code, with our own scripts for the modes, their symmetries and their areas", "known_error": "In our tests on 40 insulators, half of 110 measured Raman lines were met within 1.4%, and nine in ten within 7%; the line of largest area was the one that is measured strongest in 8 of 10 crystals (whose spectra we took from memory), and no efficiency was set against a measured one."}, "notes": ["Strongest means of largest area. Widths aren't calculated, and a narrow line may stand taller.", "Only a few kinds of bond are examined in naming a mode's motion, so it may also stretch others.", "The values leave out spin–orbit coupling.", "The remaining notes are on the crystal's structure and ground state.", "In a wide-gap oxide of Ti, V, Nb, Ta, Mo or W, the gap in r²SCAN is typically 0 to 15% below the measured edge of absorption, by our tests."], "values": {"lines_allowed_by_symmetry": 36, "strongest_line_cm-1": 562, "strongest_line_percent_of_area": 25, "strongest_line_efficiency_1e-9_per_cm_per_sr": 370, "total_efficiency_1e-9_per_cm_per_sr": 1500, "lines": [{"frequency_cm-1": 63, "symmetry": "Bg", "area_percent_of_strongest": 4, "kinetic_energy_and_motion": "Ta 94%"}, {"frequency_cm-1": 76, "symmetry": "Ag", "area_percent_of_strongest": 20, "kinetic_energy_and_motion": "Ta 92%"}, {"frequency_cm-1": 100, "symmetry": "Bg", "area_percent_of_strongest": 7, "kinetic_energy_and_motion": "Ta 94%"}, {"frequency_cm-1": 101, "symmetry": "Ag", "area_percent_of_strongest": 11, "kinetic_energy_and_motion": "Ta 86%"}, {"frequency_cm-1": 131, "symmetry": "Ag", "area_percent_of_strongest": 30, "kinetic_energy_and_motion": "Ta 81%"}, {"frequency_cm-1": 132, "symmetry": "Bg", "area_percent_of_strongest": 2, "kinetic_energy_and_motion": "Ta 83%, O 15%"}, {"frequency_cm-1": 176, "symmetry": "Bg", "area_percent_of_strongest": 5, "kinetic_energy_and_motion": "Ta 76%, O 22%"}, {"frequency_cm-1": 177, "symmetry": "Ag", "area_percent_of_strongest": 7, "kinetic_energy_and_motion": "Ta 51%, O 26%, Li 23%"}, {"frequency_cm-1": 181, "symmetry": "Bg", "area_percent_of_strongest": "<1", "kinetic_energy_and_motion": "Ta 68%, O 29%"}, {"frequency_cm-1": 193, "symmetry": "Bg", "area_percent_of_strongest": 1, "kinetic_energy_and_motion": "O 94%"}, {"frequency_cm-1": 204, "symmetry": "Ag", "area_percent_of_strongest": 14, "kinetic_energy_and_motion": "Li 55%, O 25%, Ta 20%"}, {"frequency_cm-1": 249, "symmetry": "Bg", "area_percent_of_strongest": 1, "kinetic_energy_and_motion": "Li 83%"}, {"frequency_cm-1": 261, "symmetry": "Ag", "area_percent_of_strongest": 12, "kinetic_energy_and_motion": "O 80%, Ta 15%"}, {"frequency_cm-1": 283, "symmetry": "Ag", "area_percent_of_strongest": 18, "kinetic_energy_and_motion": "O 94%"}, {"frequency_cm-1": 285, "symmetry": "Bg", "area_percent_of_strongest": 7, "kinetic_energy_and_motion": "O 55%, Li 31%"}, {"frequency_cm-1": 295, "symmetry": "Bg", "area_percent_of_strongest": 1, "kinetic_energy_and_motion": "O 85%"}, {"frequency_cm-1": 329, "symmetry": "Bg", "area_percent_of_strongest": 6, "kinetic_energy_and_motion": "Li 51%, O 40%"}, {"frequency_cm-1": 341, "symmetry": "Ag", "area_percent_of_strongest": 18, "kinetic_energy_and_motion": "O 86%"}, {"frequency_cm-1": 376, "symmetry": "Bg", "area_percent_of_strongest": 3, "kinetic_energy_and_motion": "O 97%"}, {"frequency_cm-1": 383, "symmetry": "Ag", "area_percent_of_strongest": 18, "kinetic_energy_and_motion": "O 98%"}, {"frequency_cm-1": 400, "symmetry": "Bg", "area_percent_of_strongest": 3, "kinetic_energy_and_motion": "O 98%"}, {"frequency_cm-1": 417, "symmetry": "Ag", "area_percent_of_strongest": 11, "kinetic_energy_and_motion": "O 92%"}, {"frequency_cm-1": 424, "symmetry": "Bg", "area_percent_of_strongest": 1, "kinetic_energy_and_motion": "O 76%"}, {"frequency_cm-1": 433, "symmetry": "Ag", "area_percent_of_strongest": 6, "kinetic_energy_and_motion": "O 90%"}, {"frequency_cm-1": 443, "symmetry": "Bg", "area_percent_of_strongest": 4, "kinetic_energy_and_motion": "O 98%"}, {"frequency_cm-1": 466, "symmetry": "Ag", "area_percent_of_strongest": 11, "kinetic_energy_and_motion": "O 92%"}, {"frequency_cm-1": 479, "symmetry": "Bg", "area_percent_of_strongest": 3, "kinetic_energy_and_motion": "O 81%, Ta 15%; stretches Ta–O"}, {"frequency_cm-1": 529, "symmetry": "Ag", "area_percent_of_strongest": 11, "kinetic_energy_and_motion": "O 98%; stretches Ta–O"}, {"frequency_cm-1": 562, "symmetry": "Ag", "area_percent_of_strongest": 100, "kinetic_energy_and_motion": "O 97%; stretches Ta–O"}, {"frequency_cm-1": 580, "symmetry": "Bg", "area_percent_of_strongest": 2, "kinetic_energy_and_motion": "O 98%; stretches Ta–O"}, {"frequency_cm-1": 626, "symmetry": "Bg", "area_percent_of_strongest": 6, "kinetic_energy_and_motion": "O 97%; stretches Ta–O"}, {"frequency_cm-1": 651, "symmetry": "Ag", "area_percent_of_strongest": 6, "kinetic_energy_and_motion": "O 95%; stretches Ta–O"}, {"frequency_cm-1": 680, "symmetry": "Ag", "area_percent_of_strongest": 35, "kinetic_energy_and_motion": "O 94%; stretches Ta–O"}, {"frequency_cm-1": 693, "symmetry": "Bg", "area_percent_of_strongest": 17, "kinetic_energy_and_motion": "O 92%; stretches Ta–O"}, {"frequency_cm-1": 832, "symmetry": "Bg", "area_percent_of_strongest": 3, "kinetic_energy_and_motion": "O 99%; stretches Ta–O"}, {"frequency_cm-1": 913, "symmetry": "Ag", "area_percent_of_strongest": 4, "kinetic_energy_and_motion": "O 98%; stretches Ta–O"}], "optical_modes_by_where_symmetry_allows_them": {"Raman": "17Ag + 19Bg", "infrared": "16Au + 17Bu"}, "mean_electronic_permittivity": 4.72}, "structure": {"cell": {"a": 9.429, "b": 11.565, "c": 5.045, "beta": 90.95}, "sites": [["Li", "4e", 0, 0.1571, 0.25], ["Ta", "4e", 0, 0.6692, 0.25], ["Ta", "8f", 0.2406, 0.0868, 0.7463], ["O", "8f", 0.1167, 0.197, 0.6048], ["O", "8f", 0.1166, 0.3219, 0.0754], ["O", "8f", 0.1325, 0.4365, 0.5817], ["O", "8f", 0.1461, 0.0491, 0.0639]], "relaxed_in": "r²SCAN", "starting_structure": "a calculated one from the Materials Project"}, "ground_state": {"method": "r²SCAN", "program": "dft", "energy_above_hull_meV_per_atom": 0, "magnetic_order": "none"}, "notes_on_the_results": {"notes": ["In the vibration at 562 cm⁻¹, with the largest move of an atom taken as 0.1 Å, the first-order changes of length include −0.09 to +0.10 Å for Ta–O (1.86 to 2.08 Å long, and changing most at 1.95) and −0.05 to −0.02 Å for Li–O (2.09 to 2.38 Å long, and changing most at 2.14).", "A separate calculation of its harmonic spectrum, by frozen waves, found no imaginary mode at its own wavevectors."]}, "run_times": {"this_property": ["r²SCAN DFPT Γ-point phonons, permittivity and Born charges with their ground state (24 atoms, 36 k-points, further k-points of its own for the field's response): 52 s on 16 vCPUs (AMD EPYC).", "r²SCAN DFPT Raman tensors and χ⁽²⁾ with their ground state (24 atoms, 3×3×3 k-mesh, 45-point k-mesh for the density and further k-points of its own for the field's response): 79 s on 16 vCPUs (AMD EPYC).", "Together these used 35 vCPU-minutes."]}}